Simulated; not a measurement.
{"property": "binding energies and charge levels of a defect pair", "host": "zinc-blende InP", "formula": "InP", "space_group": "F-43m", "defect": "P on a site of In next to a vacancy of In", "symbol": "P_In–v_In", "method": "The defects' values and the gaps are calculated by DFT, and not measured. The main ones are the hybrid HSE06's, with r²SCAN's beside them where those were obtained. The program is the DFT code (and for some runs version 0.2.0), a plane-wave PAW code, at 420 eV, with one mean-value k-point in each supercell. In every functional the cell is held at r²SCAN's lattice, and the host's sites and the distances between them are r²SCAN's. At each charge r²SCAN relaxed many starts in the small cell (sites, bonds made or broken, spins and random moves), and the best of those in the main cell. HSE06 then relaxed the best few at the charges that might be stable, with further starts where a carrier might settle on one atom. In the main cell the lowest states' energies add r²SCAN's change from that k-point to a 2×2×2 mesh. Charged cells have Kumagai and Oba's correction (Phys. Rev. B 89, 195205), by our own code, with the static permittivity. Band edges are the perfect crystal's in the same functional, a hybrid's from a coarse mesh plus r²SCAN's change to a fine one, and they aren't shifted to the measured gap. As a check of the size, r²SCAN's lowest structures were relaxed again in the large cell. There is no spin–orbit coupling, dispersion term or vibrational energy. Each run's spin is collinear and fixed. Open shells with no net spin were tried only on dangling bonds in a covalent crystal, or where some moments had turned over by themselves. Holes on separate anions were mostly tried only with parallel spins, so their net spin is undecided.", "known_error": "Against 60 measured levels of pairs, most of them in Si and none a deep one in an oxide, this method's HSE06 missed by 0.09 eV on average and by at most 0.42, so close levels or spins may be in the wrong order, and 14 of the 60 came out metastable or at or beyond a band's edge. Against 18 measured binding energies HSE06 missed by 0.21 eV on average and by at most 0.74, nearly always binding too strongly. Other functionals' values weren't checked against measurements. Levels in wide-gap oxides and nitrides are probably less sure, since they move with the share of exact exchange. The large cell moved about 95% of r²SCAN's levels and bindings by 0.09 eV or less, though it tends to move a layered host's further. Searching 61 defects again, with three times the random moves, found a lower state in HSE06 for 5 of them, by 0.2 to 0.5 eV, and at 7 of 183 stable charges.", "definitions": "The two parts are nearest neighbours of their kinds of site, and an interstitial lies beside its partner or on an atom beside it. A binding energy is the separate parts' energy less the pair's, so it's positive where they attract. At a fixed charge the parts share it in the cheapest way that their counted states allow, which may leave a hole (h⁺) or an electron (e⁻) to the crystal. At a given Fermi level each has its own stable charge, and electrons come and go at that level. A neutral defect is the lowest of its neutral state and its charged ones with their carriers given to the crystal, at the band's edge or self-trapped. Each charge has the lowest sites, shape and spin that were found for it, so a level may join states on unlike sites. Levels are thermodynamic. Stable charges, structures and unlabelled values are HSE06's. A level at or just beyond an edge is of a localised state, and may lie inside the real gap, above all where HSE06's is too narrow. Another functional's values are for the same charges, from its own valence band, and may lie outside its own gap. They're left out where no such state was obtained in it, or its lowest isn't counted. A state isn't counted if a carrier has over 30% of its weight spread on the far half of the atoms, so shallow, hydrogen-like levels are missing, and such a donor or acceptor shows as charged across the gap. Nor is one in which the host breaks down at an extreme charge, by joining its anions with more holes than the parts bring or by further atoms leaving their sites, though most that have a milder charge's shape do count, as do most pairs with v_O at +2. Such states weren't searched in full. A state's energy is its cell's less the perfect cell's, with its electrons exchanged at the valence band's top and no reservoir for its atoms. Its nearest atoms are in Å from its middle. An atom's moment is the spin in its share of the cell, which can be a neighbour's dangling bond's. A small v is a vacancy.", "notes_with_values_in_HSE06_unless_they_name_another_method": ["Some of these results are doubtful; see the notes after them."], "band_gap_eV": {"HSE06": 1.35, "r2SCAN": 1.03}, "binding_energies": {"at_fixed_charge": [{"reaction": "P_In(+2) + v_In(-1) → P_In–v_In(+1)", "binding_eV": {"HSE06": 1.09, "r2SCAN": 1.05, "r2SCAN_in_the_large_cell": 1.04}}, {"reaction": "P_In(+2) + v_In(-2) → P_In–v_In(0)", "binding_eV": {"HSE06": 1.47, "r2SCAN": 1.46, "r2SCAN_in_the_large_cell": 1.45}}, {"reaction": "P_In(+2) + v_In(-3) → P_In–v_In(-1)", "binding_eV": {"HSE06": 1.88, "r2SCAN": 1.83, "r2SCAN_in_the_large_cell": 1.8}}], "by_fermi_level_in_HSE06": [{"fermi_level": "the valence band's top", "reaction": "P_In(+2) + v_In(0) + e⁻ → P_In–v_In(+1)", "doubt": "Undecided, since in HSE06 it would move by +0.5 eV with the rearranged states that aren't counted.", "binding_eV": {"HSE06": 0.47}}, {"fermi_level": "mid-gap", "reaction": "P_In(+2) + v_In(-2) + e⁻ → P_In–v_In(-1)", "doubt": "Undecided, since in HSE06 it would move by -0.5 eV with the rearranged states that aren't counted.", "binding_eV": {"HSE06": 1.59}}, {"fermi_level": "the conduction band's bottom", "reaction": "P_In(0) + v_In(-3) → P_In–v_In(-1) + 2 e⁻", "binding_eV": {"HSE06": 1.25}}], "between_neutral_defects_in_HSE06": {"binding_eV": {"HSE06": 2.28}, "with_their_carriers_in_the_crystal": []}, "further_apart_in_r2SCAN": {"charge": -1, "about": "Some pairings beyond nearest neighbours, on the nearest pair's kinds of site, each relaxed once at its spin, with no search. A negative energy means that it's bound more strongly.", "pairings": [{"sites_apart_Å": 5.91, "energy_above_the_nearest_pair_eV": {"r2SCAN": 0.57}}]}}, "stable_charges_in_HSE06": [1, 0, -1], "charge_transition_levels": [{"transition": "(+1/0)", "above_valence_band_eV": {"HSE06": 0.26, "r2SCAN": 0.04, "r2SCAN_in_the_large_cell": 0.04}, "below_conduction_band_in_HSE06_eV": 1.09}, {"transition": "(0/-1)", "above_valence_band_eV": {"HSE06": 0.55, "r2SCAN": 0.32, "r2SCAN_in_the_large_cell": 0.34}, "below_conduction_band_in_HSE06_eV": 0.8}], "parts_alone": {"P_In": {"stable_charges_in_HSE06": [2, 1, 0], "charge_transition_levels": [{"transition": "(+2/+1)", "above_valence_band_eV": {"HSE06": 0.99, "r2SCAN": 0.7, "r2SCAN_in_the_large_cell": 0.7}, "below_conduction_band_in_HSE06_eV": 0.36}, {"transition": "(+1/0)", "above_valence_band_eV": {"HSE06": 1.08, "r2SCAN": 0.84, "r2SCAN_in_the_large_cell": 0.84}, "below_conduction_band_in_HSE06_eV": 0.27}]}, "v_In": {"stable_charges_in_HSE06": [0, -1, -2, -3], "charge_transition_levels": [{"transition": "(0/-1)", "above_valence_band_eV": {"HSE06": 0.62, "r2SCAN": 0.32, "r2SCAN_in_the_large_cell": 0.33}, "below_conduction_band_in_HSE06_eV": 0.73}, {"transition": "(-1/-2)", "above_valence_band_eV": {"HSE06": 0.64, "r2SCAN": 0.45, "r2SCAN_in_the_large_cell": 0.46}, "below_conduction_band_in_HSE06_eV": 0.71}, {"transition": "(-2/-3)", "above_valence_band_eV": {"HSE06": 0.96, "r2SCAN": 0.7, "r2SCAN_in_the_large_cell": 0.69}, "below_conduction_band_in_HSE06_eV": 0.39}]}}, "states": [{"method": "HSE06, with r²SCAN's change to the finer mesh in its energy", "charge": 2, "stable_for_fermi_levels_eV": null, "net_spin_μB": 1, "structure": "One P lies on a 4-fold site of In, with 4 P at 2.20 to 2.27 Å. A 4-fold site of In is empty, 4.20 Å from the P. Its largest moments, in μB, are 0.78 on P, 0.78 on P and -0.74 on P. With opposed moments it may be a broken-symmetry stand-in, in which case the true spin state and the gaps to other spins may differ.", "energy_eV": {"HSE06": 10452.588}, "of_which_Kumagai_Oba_correction_eV": 0.129}, {"method": "HSE06, with r²SCAN's change to the finer mesh in its energy", "charge": 1, "stable_for_fermi_levels_eV": [0.0, 0.26], "net_spin_μB": 0, "structure": "One P lies on a 4-fold site of In, with 4 P at 2.19 to 2.27 Å. A 4-fold site of In is empty, 4.21 Å from the P. Its largest moments, in μB, are 0.77 on P and -0.74 on P. With opposed moments it may be a broken-symmetry stand-in, in which case the true spin state and the gaps to other spins may differ.", "energy_eV": {"HSE06": 10452.461}, "of_which_Kumagai_Oba_correction_eV": -0.017, "nearest_atoms": ["P 0.03 1.49 1.49", "P -1.27 -2.82 -0.28", "P 1.09 0.14 0.12", "P 1.28 2.83 2.82", "P -1.32 0.18 2.75", "P -1.31 2.79 0.20", "P -1.57 0.04 -3.07", "P 1.49 -3.06 -3.05"], "next_state_found": {"method": "HSE06, with r²SCAN's change to the finer mesh in its energy", "higher_by_eV": {"HSE06": 0.03}, "net_spin_μB": 2, "structure": "One P lies on a 4-fold site of In, with 4 P at 2.19 to 2.27 Å. A 4-fold site of In is empty, 4.21 Å from the P. Its largest moments, in μB, are 0.77 on P and 0.74 on P."}}, {"method": "HSE06, with r²SCAN's change to the finer mesh in its energy", "charge": 0, "stable_for_fermi_levels_eV": [0.26, 0.55], "net_spin_μB": 1, "structure": "One P lies on a 4-fold site of In, with 4 P at 2.19 to 2.27 Å. A 4-fold site of In is empty, 4.21 Å from the P. Its largest moments, in μB, are 0.76 on P.", "energy_eV": {"HSE06": 10452.724}, "of_which_Kumagai_Oba_correction_eV": 0, "nearest_atoms": ["P -1.49 -0.03 1.49", "P -0.13 -1.09 0.13", "P 0.24 1.27 -2.83", "P 2.84 1.27 -0.24", "P -2.83 -1.28 2.83", "P -0.18 1.32 2.75", "P -2.75 1.32 0.18", "P 3.08 -1.51 -3.08"], "next_state_found": {"method": "HSE06, with r²SCAN's change to the finer mesh in its energy", "higher_by_eV": {"HSE06": 0.11}, "net_spin_μB": 1, "structure": "One P lies on a 4-fold site of In, with 4 P at 2.19 to 2.27 Å. A 4-fold site of In is empty, 4.22 Å from the P. Its largest moments, in μB, are 0.36 on P and 0.32 on P."}}, {"method": "HSE06, with r²SCAN's change to the finer mesh in its energy", "charge": -1, "stable_for_fermi_levels_eV": [0.55, 1.35], "net_spin_μB": 0, "structure": "One P lies on a 4-fold site of In, with 4 P at 2.19 to 2.27 Å. A 4-fold site of In is empty, 4.21 Å from the P.", "energy_eV": {"HSE06": 10453.278}, "of_which_Kumagai_Oba_correction_eV": 0.179, "nearest_atoms": ["P -1.49 -0.03 1.49", "P -0.13 -1.08 0.13", "P 0.23 1.29 -2.81", "P 2.81 1.30 -0.22", "P 2.80 -1.28 -2.80", "P -2.83 -1.28 2.83", "P -2.75 1.32 0.18", "P -0.18 1.32 2.75"], "next_state_found": {"method": "HSE06", "higher_by_eV": {"HSE06": 0.5}, "net_spin_μB": 0, "structure": "One P lies between the sites, with 1 P at 2.33 Å and 2 In at 2.64 to 2.65 Å. One P lies on a 4-fold site of In, with 3 P at 2.27 Å. A 4-fold site of In is empty, 1.47 Å from the P and 4.20 Å from the P. A 4-fold site of P is empty, 1.36 Å from the P and 2.59 Å from the P. The two empty sites are 2.56 Å apart. Those two atoms are 3.68 Å apart."}}, {"method": "HSE06, with r²SCAN's change to the finer mesh in its energy", "charge": -2, "stable_for_fermi_levels_eV": null, "net_spin_μB": 1, "structure": "One P lies on a 4-fold site of In, with 4 P at 2.19 to 2.68 Å. A 4-fold site of In is empty, 4.23 Å from the P. Its largest moments, in μB, are 0.36 on P and 0.20 on P.", "energy_eV": {"HSE06": 10455.0}, "of_which_Kumagai_Oba_correction_eV": 0.528}, {"method": "HSE06, with r²SCAN's change to the finer mesh in its energy", "charge": -3, "stable_for_fermi_levels_eV": null, "net_spin_μB": 0, "structure": "One P lies on a 4-fold site of In, with 3 P at 2.19 to 2.28 Å. A 4-fold site of In is empty, 4.28 Å from the P.", "energy_eV": {"HSE06": 10456.844}, "of_which_Kumagai_Oba_correction_eV": 1.049}], "search": {"charges_tried": [-3, -2, -1, 0, 1, 2, 3], "r2SCAN_relaxations_in_the_small_cell": 319, "r2SCAN_relaxations_in_the_main_cell": 97, "HSE06_relaxations": 22}, "host_crystal": {"lattice": "relaxed in r²SCAN", "primitive_cell_Å": ["2.9536 -2.9536 0.0000", "-2.9536 0.0000 -2.9536", "2.9536 2.9536 0.0000"], "atoms_Å": ["In 0.0000 0.0000 0.0000", "P 1.4768 -1.4768 -1.4768"], "static_permittivity_in_r2SCAN_xx_yy_zz": [12.7, 12.7, 12.7], "supercells": {"small": {"atoms": 64, "nearest_image_Å": 11.8}, "main": {"atoms": 216, "nearest_image_Å": 17.7, "matrix": [[-3, -6, -3], [-3, 0, 3], [-3, 0, -3]], "k_point": [0.23, -0.23, -0.25]}, "large": {"atoms": 512, "nearest_image_Å": 23.6}}}, "notes_on_the_results": {"notes_with_values_in_HSE06_unless_they_name_another_method": ["P_In–v_In(+1) is metastable: in r²SCAN the same atoms are 1.46 eV lower as another defect, which isn't counted and wasn't itself searched. There: One P lies on a 4-fold site of In, with 3 P at 2.27 Å. One P lies on a 4-fold site of In, with 3 P at 2.27 Å. A 4-fold site of P is empty, 2.60 Å from the P and 2.60 Å from the P. Those two atoms are 4.27 Å apart. Of the host's other atoms, these have drawn together: In–In from 4.18 to 3.00 Å.", "P_In–v_In(+1) has another spin within 0.1 eV, so its spin is undecided.", "In r²SCAN, at some Fermi levels, the atoms of P_In–v_In are lower as another defect of charge +3, which isn't counted. There: One P lies on a 4-fold site of In, with 3 P at 2.27 Å. One P lies on a 4-fold site of In, with 3 P at 2.27 Å. A 4-fold site of P is empty, 2.56 Å from the P and 2.56 Å from the P. Those two atoms are 4.25 Å apart.", "P_In–v_In(+3) has a state in which atoms of the host have joined or left their sites to take the further holes, which isn't counted. It would lie under the less positive charges for a Fermi level below 0.64 eV.", "v_In(0) is metastable: in r²SCAN the same atoms are 0.75 eV lower as another defect, which isn't counted and wasn't itself searched. There: One P lies on a 4-fold site of In, with 3 P at 2.27 to 2.28 Å. A 4-fold site of P is empty, 2.61 Å from the P. Of the host's other atoms, these have drawn together: In–In from 4.18 to 3.20 Å and In–In from 4.18 to 3.20 Å. Its largest moments, in μB, are 0.21 on In and 0.21 on In.", "v_In(0) has more of the host's atoms off their sites than at -3, so its further carriers may be held by the rearranged host as much as by the defect.", "v_In(-1) has another spin within 0.1 eV, so its spin is undecided.", "In r²SCAN, at some Fermi levels, the atoms of v_In are lower as another defect of charge +1, which isn't counted. There: One P lies on a 4-fold site of In, with 3 P at 2.27 Å. A 4-fold site of P is empty, 2.64 Å from the P.", "v_In(+1) has a state in which atoms of the host have joined or left their sites to take the further holes, which isn't counted. It would lie under the less positive charges for a Fermi level below 0.85 eV."]}, "run_times": ["search of many r²SCAN relaxations, four at a time, in the small cell, 12 runs (63 to 64 atoms): 956 to 2,523 s each on 16 vCPUs (AMD EPYC).", "r²SCAN relaxation, in the main cell, 99 runs: 4 to 21 s each on one H100.", "HSE06 band edges, in the primitive cell (2 atoms): 10 s on 32 vCPUs (AMD EPYC).", "r²SCAN band edges, in the primitive cell, 2 runs (2 atoms): 5 to 24 s each on 32 vCPUs (AMD EPYC).", "HSE06 relaxation, in the main cell, 23 runs: 12 to 2,010 s each on one H100.", "r²SCAN single point, in the main cell on 2×2×2 k-points, 28 runs: 8 to 18 s each on one H100.", "r²SCAN single point, in the main cell, 11 runs: 4 to 7 s each on one H100.", "r²SCAN relaxation, in the large cell, 5 runs: 12 to 84 s each on one H100."]}